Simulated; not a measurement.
{"subject": "A step of wet etching: the Si–N bond of Si(NH₂)₃–N(SiH₃)₂, attacked in water by water, helped by NH₃, with 3 further water molecules", "context": "The cluster is a free molecule that stands for one site of silicon nitride, with no lattice to hold it. The etchant is met in ammonia and the SC-1 clean. Clusters and etchants are crossed systematically, so this needn't be a workable etch, and one step's rate isn't a film's etch rate.", "cluster_smiles": "N[Si:1](N)(N)[N:2]([SiH3])[SiH3]", "etchant_smiles": "[OH2:3].N", "numbered_atoms": "1 is the centre, 2 leaves it, and 3 or an atom like it attacks. Protons on N, O, S and halogens are free to move, so the names are of the starting forms.", "total_charge": 0, "method": {"search": "A learned potential (OrbMol-v2), with a correction for the solvent that we fitted to DFT, searched at random for the complexes, intermediates and saddles, with protons passing directly or by way of the other molecules. It kept only paths on which the named etchant breaks the named bond, though a water may bind the centre too, and which leave the cluster's other bonds whole. So an attack by another of the molecules, on another bond or on a capping group may be faster. Most of that search ran on a quicker network that we taught to copy the potential, which then refined the lowest. All structures are closed shells, so no path by way of radicals, or of the solid's own electrons and holes, was searched.", "structures_and_vibrations": "B3LYP-D4 in PySCF, in a C-PCM continuum of water with SMD's radii (but at least 2 Å for metals), then converged the lowest candidates, followed each saddle downhill to both its ends by relaxations in short steps, and gave the vibrations, by differences of its forces. Its basis is def2-SVP on H to F, and def2-TZVP on heavier atoms without the main groups' f functions, with diffuse functions on N, chalcogens and halogens. Every structure, vibration and energy here is from DFT or beyond. ", "energies": "Final energies are single points by PySCF, in the def2-TZVPD basis with density fitting, in SMD's continuum of water at 25 °C, with SMD18's radii for Br and I and at least 2 Å for each metal. Elements past Kr have def2's scalar-relativistic core potentials, and there is no other relativity, no spin–orbit coupling and no counterpoise correction. The second continuum is C-PCM, with 1.2 times the van der Waals radii (1.32 Å for H, and at least 2.4 Å for metals) and no surface tensions. The values in a vacuum are on the same structures. There most ions with two or more negative charges don't bind their last electrons, which only the basis holds in. CCSD(T) is a composite estimate of its basis limit in a vacuum, with ωB97M-V's solvation energy added: Hartree–Fock in quadruple zeta, MP2's correlation extrapolated from triple and quadruple zeta (both by PySCF), and Psi4's DLPNO-CCSD(T) less its local MP2 in triple zeta, with its normal cut-offs, but for a tight one on pairs and looser ones on triples. The bases are jun-cc-pV(n+d)Z for H, B to F and Al to Cl, cc-pwCVnZ for the d block, and aug-cc-pwCVnZ less its highest diffuse shell for the heavier p block, with core potentials from Cu on. The d block's outer cores and the heavier p block's d shells are correlated, and other cores are frozen. On 14 small reactions of ours, the local approximation was 0.014 eV (0.6% of their mean size) from canonical CCSD(T) on average, and at most 0.04 eV (3%), and bound every complex a little too weakly.", "charges_and_bond_orders": "Charges, Wiberg's bond orders (both in intrinsic atomic orbitals) and frontier levels are ωB97M-V's in SMD. Atoms are numbered by their lines in that point's own structure, and angles are in degrees.", "free_energies": "A free energy adds to each method's energy the zero-point and thermal terms of a rigid rotor and harmonic oscillator, with Grimme's free-rotor entropy for soft modes, at 1 mol/L. Each state is the lowest arrangement that was found for it, with no symmetry number or entropy of conformers, so values are for one bond. Changes of conformer and of hydrogen bonds, the moves of protons away from an intermediate's centre or within the reactants' and products' complexes, and a metal's uptake of water are all taken to be fast.", "barriers_and_rates": "The barrier is the largest rise in free energy along the path, from the separate reactants, their complex, or any intermediate that is reached before that rise's top. B3LYP-D4, with estimated thermal terms, judges which minima off the path are so reached. But where such a minimum seemed deep enough to raise the barrier, and its way in lay within about 30 kJ/mol of that top, ωB97M-V at 25 °C settles it for all methods. Every method's barrier is along the path that is lowest by ωB97M-V, which needn't be its own lowest. Rates are Eyring's, with no tunnelling or recrossing. The continuum is that of pure water at 25 °C at every temperature, which is a rough stand-in for a hot or concentrated bath, and its own entropy is counted in the energy. Bringing molecules together costs a gas's entropy here, so a barrier from the separate reactants probably grows too fast with temperature, by roughly 15 kJ/mol in 100 K, and these rates give no reliable activation energy."}, "known_errors": "These calculations missed their check against measurements, in every method. On 31 measured rates of molecules in water, ωB97M-V's barriers are 13 kJ/mol (17%) off on average, which is over a hundredfold in rate. It orders 49 of 53 clearly different pairs of molecules' rates rightly, but its differences are about as far off as the measured ones are large. Against 19 etch rates of Si, Ge and their compounds, each taken as one site's barrier, it's 27 kJ/mol (30%) off, and orders only 16 of 21 clear pairs rightly, so it doesn't predict selectivities. Its 22 activation energies are 30 kJ/mol (51%) too low on average. No molecule tested an oxidation, fluoride's attack on Si, or any bond of Si or Ge but Si–O, and nothing tested HfO₂, ZrO₂, a low-k film or any III–V compound but AlN. For Si–N bonds, ωB97M-V's barriers are 38 kJ/mol (40%) too low on average against six etch rates of silicon nitride, and they wrongly make it faster than silica in dilute HF. Water's own path also runs in such a bath, so a barrier above water's doesn't mean that this etchant slows the step. In our own tests, three new searches in place of the one, with an earlier and less thorough way of following them up, moved 102 barriers by 4 kJ/mol (6%) on average, 13 of them by over 10, and by at most 26. Converging and vibrating the structures again in a triple-zeta basis on every atom moved 21 smaller cases' barriers by 1.2 kJ/mol (1.4%) on average, and by at most 4. The forces leave out the grid's response. Adding it, on a finer grid, moved 34 structures' free energies by 0.3 kJ/mol on average (0.4% of a typical barrier), and by at most 3.", "separate_reactants": {"about": "The zero of every level is the cluster alone at 1 mol/L, and the etchant together with its waters at 1 mol/L, each in the continuum.", "cluster": {"centre": "Si2", "centre's_charge": 1.73, "centre's_neighbours": [{"atoms": "Si2–N5", "group": "N(Si)(Si), which leaves", "length_ang": 1.753, "bond_order": 0.69, "charge": -1.33, "hydrogen_bonds_accepted": 0}, {"atoms": "Si2–N1", "group": "NH₂", "length_ang": 1.714, "bond_order": 0.82, "charge": -1.05, "hydrogen_bonds_accepted": 0, "angle_from_the_leaving_atom": 118}, {"atoms": "Si2–N3", "group": "NH₂", "length_ang": 1.719, "bond_order": 0.8, "charge": -1.04, "hydrogen_bonds_accepted": 0, "angle_from_the_leaving_atom": 104}, {"atoms": "Si2–N4", "group": "NH₂", "length_ang": 1.718, "bond_order": 0.8, "charge": -1.04, "hydrogen_bonds_accepted": 0, "angle_from_the_leaving_atom": 104}], "highest_filled_eV": -9.353, "lowest_empty_eV": 0.843}, "etchant_with_its_waters": {"molecules": "NH₃ + 4 H₂O", "highest_filled_eV": -10.638, "imaginary_modes_counted_as_real_per_cm": ["34i"]}}, "mechanism": "associative: the centre takes a new group, and the bond breaks afterwards", "lowest_path_found": [{"point": "the reactants' complex", "molecules": "Si₃H₁₂N₄ + NH₃ + 4 H₂O", "free_energy_at_25_C_kJ_per_mol": {"ωB97M-V": 23.9, "PBE0-D3(BJ)": 13.9, "r²SCAN-D4": 15.7, "LC-ωPBE-D3(BJ)": 21.6, "ωB97M-V in C-PCM": 34.1}, "energy_without_thermal_terms_by_ωB97M-V_kJ_per_mol": -42.0, "centre": "Si2", "centre's_charge": 1.74, "centre's_neighbours": [{"atoms": "Si2–N5", "group": "N(Si)(Si), which leaves", "length_ang": 1.741, "bond_order": 0.73, "charge": -1.33, "hydrogen_bonds_accepted": 0}, {"atoms": "Si2–N1", "group": "NH₂", "length_ang": 1.726, "bond_order": 0.78, "charge": -1.0, "hydrogen_bonds_accepted": 1, "angle_from_the_leaving_atom": 106}, {"atoms": "Si2–N3", "group": "NH₂", "length_ang": 1.729, "bond_order": 0.78, "charge": -1.01, "hydrogen_bonds_accepted": 1, "angle_from_the_leaving_atom": 115}, {"atoms": "Si2–N4", "group": "NH₂", "length_ang": 1.726, "bond_order": 0.79, "charge": -1.01, "hydrogen_bonds_accepted": 1, "angle_from_the_leaving_atom": 111}]}, {"point": "saddle 1", "what": "Between the two ends of its descents, Si2–O12 forms and H28 moves from O12 to N9.", "unstable_mode_per_cm": "765i", "that_mode_mostly_changes": ["N9–H28", "O12–H28"], "free_energy_at_25_C_kJ_per_mol": {"ωB97M-V": 70.8, "PBE0-D3(BJ)": 60.0, "r²SCAN-D4": 51.5, "LC-ωPBE-D3(BJ)": 65.3, "ωB97M-V in C-PCM": 82.7}, "energy_without_thermal_terms_by_ωB97M-V_kJ_per_mol": -5.7, "centre": "Si2", "centre's_charge": 1.69, "centre's_neighbours": [{"atoms": "Si2–N5", "group": "N(Si)(Si), which leaves", "length_ang": 1.781, "bond_order": 0.67, "charge": -1.32, "hydrogen_bonds_accepted": 0}, {"atoms": "Si2–N1", "group": "NH₂", "length_ang": 1.757, "bond_order": 0.75, "charge": -0.99, "hydrogen_bonds_accepted": 1, "angle_from_the_leaving_atom": 117}, {"atoms": "Si2–N3", "group": "NH₂", "length_ang": 1.764, "bond_order": 0.74, "charge": -0.98, "hydrogen_bonds_accepted": 1, "angle_from_the_leaving_atom": 118}, {"atoms": "Si2–N4", "group": "NH₂", "length_ang": 1.818, "bond_order": 0.64, "charge": -0.99, "hydrogen_bonds_accepted": 1, "angle_from_the_leaving_atom": 100}, {"atoms": "Si2–O12", "group": "OH₂", "length_ang": 2.007, "bond_order": 0.34, "charge": -0.78, "hydrogen_bonds_accepted": 0, "angle_from_the_leaving_atom": 87}], "other_changing_bonds": [{"atoms": "N9–H28", "length_ang": 1.309, "bond_order": 0.42}, {"atoms": "O12–H28", "length_ang": 1.196, "bond_order": 0.44}]}, {"point": "intermediate 1", "what": "an adduct", "molecules": "Si₃H₁₃N₄O⁻ + NH₄⁺ + 3 H₂O", "free_energy_at_25_C_kJ_per_mol": {"ωB97M-V": 70.5, "PBE0-D3(BJ)": 59.0, "r²SCAN-D4": 51.5, "LC-ωPBE-D3(BJ)": 66.9, "ωB97M-V in C-PCM": 77.0}, "energy_without_thermal_terms_by_ωB97M-V_kJ_per_mol": -19.6, "centre": "Si2", "centre's_charge": 1.69, "centre's_neighbours": [{"atoms": "Si2–N5", "group": "N(Si)(Si), which leaves", "length_ang": 1.801, "bond_order": 0.65, "charge": -1.32, "hydrogen_bonds_accepted": 0}, {"atoms": "Si2–N1", "group": "NH₂", "length_ang": 1.772, "bond_order": 0.72, "charge": -0.99, "hydrogen_bonds_accepted": 1, "angle_from_the_leaving_atom": 117}, {"atoms": "Si2–N3", "group": "NH₂", "length_ang": 1.862, "bond_order": 0.59, "charge": -0.98, "hydrogen_bonds_accepted": 1, "angle_from_the_leaving_atom": 97}, {"atoms": "Si2–N4", "group": "NH₂", "length_ang": 1.772, "bond_order": 0.73, "charge": -0.99, "hydrogen_bonds_accepted": 1, "angle_from_the_leaving_atom": 119}, {"atoms": "Si2–O12", "group": "OH", "length_ang": 1.854, "bond_order": 0.46, "charge": -0.88, "hydrogen_bonds_accepted": 1, "angle_from_the_leaving_atom": 89}]}, {"point": "saddle 2", "what": "Between the two ends of its descents, H31 moves from O10 to N3.", "unstable_mode_per_cm": "1044i", "that_mode_mostly_changes": ["N3–H31", "O10–H31"], "free_energy_at_25_C_kJ_per_mol": {"ωB97M-V": 75.6, "PBE0-D3(BJ)": 59.2, "r²SCAN-D4": 48.7, "LC-ωPBE-D3(BJ)": 67.1, "ωB97M-V in C-PCM": 86.9}, "energy_without_thermal_terms_by_ωB97M-V_kJ_per_mol": -5.8, "centre": "Si2", "centre's_charge": 1.69, "centre's_neighbours": [{"atoms": "Si2–N5", "group": "N(Si)(Si), which leaves", "length_ang": 1.793, "bond_order": 0.66, "charge": -1.32, "hydrogen_bonds_accepted": 0}, {"atoms": "Si2–N1", "group": "NH₂", "length_ang": 1.766, "bond_order": 0.73, "charge": -0.99, "hydrogen_bonds_accepted": 1, "angle_from_the_leaving_atom": 117}, {"atoms": "Si2–N3", "group": "NH₂", "length_ang": 1.922, "bond_order": 0.52, "charge": -0.87, "hydrogen_bonds_accepted": 1, "angle_from_the_leaving_atom": 95}, {"atoms": "Si2–N4", "group": "NH₂", "length_ang": 1.762, "bond_order": 0.75, "charge": -1.0, "hydrogen_bonds_accepted": 1, "angle_from_the_leaving_atom": 119}, {"atoms": "Si2–O12", "group": "OH", "length_ang": 1.822, "bond_order": 0.49, "charge": -0.88, "hydrogen_bonds_accepted": 1, "angle_from_the_leaving_atom": 91}], "other_changing_bonds": [{"atoms": "N3–H31", "length_ang": 1.286, "bond_order": 0.45}, {"atoms": "O10–H31", "length_ang": 1.236, "bond_order": 0.42}]}, {"point": "intermediate 2", "what": "an adduct", "molecules": "Si₃H₁₄N₄O + NH₃ + 3 H₂O", "free_energy_at_25_C_kJ_per_mol": {"ωB97M-V": 12.6, "PBE0-D3(BJ)": 8.0, "r²SCAN-D4": 3.7, "LC-ωPBE-D3(BJ)": 9.7, "ωB97M-V in C-PCM": 21.6}, "energy_without_thermal_terms_by_ωB97M-V_kJ_per_mol": -67.8, "centre": "Si2", "centre's_charge": 1.71, "centre's_neighbours": [{"atoms": "Si2–N5", "group": "N(Si)(Si), which leaves", "length_ang": 1.777, "bond_order": 0.65, "charge": -1.33, "hydrogen_bonds_accepted": 0}, {"atoms": "Si2–N1", "group": "NH₂", "length_ang": 1.74, "bond_order": 0.78, "charge": -0.99, "hydrogen_bonds_accepted": 1, "angle_from_the_leaving_atom": 117}, {"atoms": "Si2–N3", "group": "NH₂", "length_ang": 1.744, "bond_order": 0.77, "charge": -0.99, "hydrogen_bonds_accepted": 1, "angle_from_the_leaving_atom": 115}, {"atoms": "Si2–N4", "group": "NH₃", "length_ang": 2.116, "bond_order": 0.34, "charge": -0.77, "hydrogen_bonds_accepted": 0, "angle_from_the_leaving_atom": 88}, {"atoms": "Si2–O8", "group": "OH", "length_ang": 1.748, "bond_order": 0.58, "charge": -0.9, "hydrogen_bonds_accepted": 1, "angle_from_the_leaving_atom": 99}]}, {"point": "saddle 3", "what": "Between the two ends of its descents, H32 moves from O11 to N9 and H34 moves from O12 to O11.", "unstable_mode_per_cm": "809i", "that_mode_mostly_changes": ["O11–H34", "O12–H34"], "free_energy_at_25_C_kJ_per_mol": {"ωB97M-V": 40.8, "PBE0-D3(BJ)": 31.2, "r²SCAN-D4": 19.9, "LC-ωPBE-D3(BJ)": 32.5, "ωB97M-V in C-PCM": 53.0}, "energy_without_thermal_terms_by_ωB97M-V_kJ_per_mol": -24.3, "note": "By ωB97M-V, with the thermal terms, it lies under a neighbouring minimum, and so is no barrier from that side.", "centre": "Si2", "centre's_charge": 1.69, "centre's_neighbours": [{"atoms": "Si2–N5", "group": "N(Si)(Si), which leaves", "length_ang": 1.863, "bond_order": 0.56, "charge": -1.32, "hydrogen_bonds_accepted": 1}, {"atoms": "Si2–N1", "group": "NH₂", "length_ang": 1.762, "bond_order": 0.73, "charge": -1.0, "hydrogen_bonds_accepted": 1, "angle_from_the_leaving_atom": 96}, {"atoms": "Si2–N3", "group": "NH₃", "length_ang": 2.177, "bond_order": 0.31, "charge": -0.77, "hydrogen_bonds_accepted": 0, "angle_from_the_leaving_atom": 179}, {"atoms": "Si2–N4", "group": "NH₂", "length_ang": 1.732, "bond_order": 0.81, "charge": -1.03, "hydrogen_bonds_accepted": 0, "angle_from_the_leaving_atom": 95}, {"atoms": "Si2–O12", "group": "OH", "length_ang": 1.646, "bond_order": 0.74, "charge": -0.97, "hydrogen_bonds_accepted": 1, "angle_from_the_leaving_atom": 95}], "other_changing_bonds": [{"atoms": "N9–H32", "length_ang": 1.078, "bond_order": 0.7}, {"atoms": "O11–H34", "length_ang": 1.235, "bond_order": 0.41}, {"atoms": "O12–H34", "length_ang": 1.188, "bond_order": 0.44}], "other_imaginary_modes_counted_as_real_per_cm": ["5i"]}, {"point": "intermediate 3", "what": "an adduct", "molecules": "Si₃H₁₃N₄O⁻ + NH₄⁺ + 3 H₂O", "free_energy_at_25_C_kJ_per_mol": {"ωB97M-V": 43.6, "PBE0-D3(BJ)": 36.7, "r²SCAN-D4": 27.2, "LC-ωPBE-D3(BJ)": 37.7, "ωB97M-V in C-PCM": 57.8}, "energy_without_thermal_terms_by_ωB97M-V_kJ_per_mol": -31.8, "centre": "Si2", "centre's_charge": 1.68, "centre's_neighbours": [{"atoms": "Si2–N5", "group": "N(Si)(Si), which leaves", "length_ang": 1.868, "bond_order": 0.55, "charge": -1.32, "hydrogen_bonds_accepted": 1}, {"atoms": "Si2–N1", "group": "NH₂", "length_ang": 1.77, "bond_order": 0.72, "charge": -0.99, "hydrogen_bonds_accepted": 1, "angle_from_the_leaving_atom": 96}, {"atoms": "Si2–N3", "group": "NH₃", "length_ang": 2.224, "bond_order": 0.28, "charge": -0.78, "hydrogen_bonds_accepted": 0, "angle_from_the_leaving_atom": 179}, {"atoms": "Si2–N4", "group": "NH₂", "length_ang": 1.741, "bond_order": 0.78, "charge": -1.03, "hydrogen_bonds_accepted": 0, "angle_from_the_leaving_atom": 96}, {"atoms": "Si2–O12", "group": "O", "length_ang": 1.624, "bond_order": 0.82, "charge": -1.04, "hydrogen_bonds_accepted": 2, "angle_from_the_leaving_atom": 95}]}, {"point": "saddle 4", "what": "Between the two ends of its descents, H28 moves from N9 to N5.", "unstable_mode_per_cm": "1162i", "that_mode_mostly_changes": ["N9–H28", "N5–H28"], "free_energy_at_25_C_kJ_per_mol": {"ωB97M-V": 61.6, "PBE0-D3(BJ)": 49.4, "r²SCAN-D4": 38.9, "LC-ωPBE-D3(BJ)": 51.5, "ωB97M-V in C-PCM": 76.8}, "energy_without_thermal_terms_by_ωB97M-V_kJ_per_mol": -4.5, "centre": "Si2", "centre's_charge": 1.69, "centre's_neighbours": [{"atoms": "Si2–N5", "group": "NH(Si)(Si), which leaves", "length_ang": 1.972, "bond_order": 0.45, "charge": -1.21, "hydrogen_bonds_accepted": 0}, {"atoms": "Si2–N1", "group": "NH₂", "length_ang": 1.765, "bond_order": 0.72, "charge": -1.0, "hydrogen_bonds_accepted": 1, "angle_from_the_leaving_atom": 93}, {"atoms": "Si2–N3", "group": "NH₃", "length_ang": 2.066, "bond_order": 0.37, "charge": -0.76, "hydrogen_bonds_accepted": 0, "angle_from_the_leaving_atom": 179}, {"atoms": "Si2–N4", "group": "NH₂", "length_ang": 1.739, "bond_order": 0.78, "charge": -1.03, "hydrogen_bonds_accepted": 0, "angle_from_the_leaving_atom": 93}, {"atoms": "Si2–O12", "group": "O", "length_ang": 1.62, "bond_order": 0.83, "charge": -1.05, "hydrogen_bonds_accepted": 2, "angle_from_the_leaving_atom": 90}], "other_changing_bonds": [{"atoms": "N5–H28", "length_ang": 1.285, "bond_order": 0.44}, {"atoms": "N9–H28", "length_ang": 1.335, "bond_order": 0.41}]}, {"point": "intermediate 4", "what": "an adduct", "molecules": "Si₃H₁₄N₄O + NH₃ + 3 H₂O", "free_energy_at_25_C_kJ_per_mol": {"ωB97M-V": 48.2, "PBE0-D3(BJ)": 43.9, "r²SCAN-D4": 36.7, "LC-ωPBE-D3(BJ)": 42.4, "ωB97M-V in C-PCM": 62.6}, "energy_without_thermal_terms_by_ωB97M-V_kJ_per_mol": -22.3, "centre": "Si2", "centre's_charge": 1.7, "centre's_neighbours": [{"atoms": "Si2–N5", "group": "NH(Si)(Si), which leaves", "length_ang": 2.068, "bond_order": 0.37, "charge": -1.13, "hydrogen_bonds_accepted": 0}, {"atoms": "Si2–N1", "group": "NH₂", "length_ang": 1.757, "bond_order": 0.74, "charge": -1.0, "hydrogen_bonds_accepted": 1, "angle_from_the_leaving_atom": 91}, {"atoms": "Si2–N3", "group": "NH₃", "length_ang": 2.005, "bond_order": 0.41, "charge": -0.76, "hydrogen_bonds_accepted": 0, "angle_from_the_leaving_atom": 179}, {"atoms": "Si2–N4", "group": "NH₂", "length_ang": 1.735, "bond_order": 0.79, "charge": -1.04, "hydrogen_bonds_accepted": 0, "angle_from_the_leaving_atom": 91}, {"atoms": "Si2–O12", "group": "O", "length_ang": 1.613, "bond_order": 0.85, "charge": -1.05, "hydrogen_bonds_accepted": 2, "angle_from_the_leaving_atom": 87}]}, {"point": "saddle 5", "what": "Between the two ends of its descents, Si2–N5 breaks.", "unstable_mode_per_cm": "136i", "that_mode_mostly_changes": ["Si2–N5"], "free_energy_at_25_C_kJ_per_mol": {"ωB97M-V": 48.4, "PBE0-D3(BJ)": 46.6, "r²SCAN-D4": 38.3, "LC-ωPBE-D3(BJ)": 45.9, "ωB97M-V in C-PCM": 62.8}, "energy_without_thermal_terms_by_ωB97M-V_kJ_per_mol": -18.8, "centre": "Si2", "centre's_charge": 1.72, "centre's_neighbours": [{"atoms": "Si2–N5", "group": "NH(Si)(Si), which leaves", "length_ang": 2.344, "bond_order": 0.23, "charge": -1.15, "hydrogen_bonds_accepted": 0}, {"atoms": "Si2–N1", "group": "NH₂", "length_ang": 1.749, "bond_order": 0.74, "charge": -1.0, "hydrogen_bonds_accepted": 1, "angle_from_the_leaving_atom": 87}, {"atoms": "Si2–N3", "group": "NH₃", "length_ang": 1.952, "bond_order": 0.45, "charge": -0.76, "hydrogen_bonds_accepted": 0, "angle_from_the_leaving_atom": 177}, {"atoms": "Si2–N4", "group": "NH₂", "length_ang": 1.726, "bond_order": 0.8, "charge": -1.03, "hydrogen_bonds_accepted": 0, "angle_from_the_leaving_atom": 86}, {"atoms": "Si2–O12", "group": "O", "length_ang": 1.594, "bond_order": 0.92, "charge": -1.05, "hydrogen_bonds_accepted": 2, "angle_from_the_leaving_atom": 86}]}, {"point": "the products' complex", "molecules": "SiH₉N₃O₂ + Si₂H₇N + NH₃ + 2 H₂O", "free_energy_at_25_C_kJ_per_mol": {"ωB97M-V": -30.5, "PBE0-D3(BJ)": -30.9, "r²SCAN-D4": -44.1, "LC-ωPBE-D3(BJ)": -33.3, "ωB97M-V in C-PCM": -20.1}, "energy_without_thermal_terms_by_ωB97M-V_kJ_per_mol": -89.1, "centre": "Si2", "centre's_charge": 1.75, "centre's_neighbours": [{"atoms": "Si2–N5", "group": "NH(Si)(Si), which leaves", "length_ang": 3.654, "bond_order": 0, "charge": -1.2, "hydrogen_bonds_accepted": 0}, {"atoms": "Si2–N1", "group": "NH₃", "length_ang": 1.952, "bond_order": 0.44, "charge": -0.77, "hydrogen_bonds_accepted": 0}, {"atoms": "Si2–N3", "group": "NH₃", "length_ang": 2.046, "bond_order": 0.39, "charge": -0.76, "hydrogen_bonds_accepted": 0}, {"atoms": "Si2–N4", "group": "NH₂", "length_ang": 1.728, "bond_order": 0.79, "charge": -1.04, "hydrogen_bonds_accepted": 0}, {"atoms": "Si2–O8", "group": "OH", "length_ang": 1.69, "bond_order": 0.68, "charge": -0.93, "hydrogen_bonds_accepted": 0}, {"atoms": "Si2–O12", "group": "O", "length_ang": 1.612, "bond_order": 0.86, "charge": -1.06, "hydrogen_bonds_accepted": 3}], "imaginary_modes_counted_as_real_per_cm": ["51i", "6i"]}], "barrier": {"at_25_C_kJ_per_mol": {"ωB97M-V": 75.6, "PBE0-D3(BJ)": 62.9, "r²SCAN-D4": 58.8, "LC-ωPBE-D3(BJ)": 68.7, "ωB97M-V in C-PCM": 86.9}, "range_over_the_methods_kJ_per_mol": 28.1, "that_range_as_percent_of_ωB97M-V's_barrier": 37, "by_ωB97M-V_it_runs": "from the separate reactants to saddle 2", "its_parts_by_ωB97M-V_kJ_per_mol": {"energy_in_a_vacuum": 35.1, "the_continuum": -40.9, "zero_point_energy": 15.5, "thermal_enthalpy": -10.1, "minus_T_times_entropy": 76.0}, "the_same_rise_by_the_structures'_B3LYP-D4_kJ_per_mol": 78.8}, "rates": [{"celsius": 25, "barrier_by_ωB97M-V_kJ_per_mol": 75.6, "log10_of_the_rate_per_second_with_1_mol_per_L_of_etchant": {"ωB97M-V": -0.5, "PBE0-D3(BJ)": 1.8, "r²SCAN-D4": 2.5, "LC-ωPBE-D3(BJ)": 0.8, "ωB97M-V in C-PCM": -2.4}, "log10_of_the_dilute_rate_constant_from_the_separate_reactants_by_ωB97M-V_L_per_mol_s": -0.5}, {"celsius": 80, "barrier_by_ωB97M-V_kJ_per_mol": 89.6, "log10_of_the_rate_per_second_with_1_mol_per_L_of_etchant": {"ωB97M-V": -0.4, "PBE0-D3(BJ)": 2.0, "r²SCAN-D4": 3.2, "LC-ωPBE-D3(BJ)": 0.9, "ωB97M-V in C-PCM": -2.0}}], "other_minima": [{"point": "intermediate 5", "what": "an adduct", "molecules": "Si₃H₁₄N₄O + NH₃ + 3 H₂O", "free_energy_at_25_C_kJ_per_mol": {"ωB97M-V": -9.5, "PBE0-D3(BJ)": -13.5, "r²SCAN-D4": -20.0, "LC-ωPBE-D3(BJ)": -17.1, "ωB97M-V in C-PCM": 4.8}, "energy_without_thermal_terms_by_ωB97M-V_kJ_per_mol": -76.0, "centre": "Si2", "centre's_charge": 1.7, "centre's_neighbours": [{"atoms": "Si2–N5", "group": "N(Si)(Si), which leaves", "length_ang": 1.777, "bond_order": 0.63, "charge": -1.34, "hydrogen_bonds_accepted": 0}, {"atoms": "Si2–N1", "group": "NH₃", "length_ang": 2.053, "bond_order": 0.38, "charge": -0.75, "hydrogen_bonds_accepted": 0, "angle_from_the_leaving_atom": 90}, {"atoms": "Si2–N3", "group": "NH₃", "length_ang": 1.979, "bond_order": 0.43, "charge": -0.77, "hydrogen_bonds_accepted": 0, "angle_from_the_leaving_atom": 92}, {"atoms": "Si2–N4", "group": "NH₂", "length_ang": 1.721, "bond_order": 0.82, "charge": -1.02, "hydrogen_bonds_accepted": 0, "angle_from_the_leaving_atom": 116}, {"atoms": "Si2–O12", "group": "O", "length_ang": 1.611, "bond_order": 0.88, "charge": -1.02, "hydrogen_bonds_accepted": 3, "angle_from_the_leaving_atom": 115}]}], "net_reaction": {"about": "That bond's reaction with the neutral reagent, between separate molecules in the continuum with no explicit water, each at 1 mol/L but for water, which is pure. Against eight measured equilibria, ωB97M-V's net reactions are 28 kJ/mol (109%) too favourable for the four in which HF replaces a borate's OH, and 6 (47%) off on average for the rest.", "smiles": "N[Si](N)(N)N([SiH3])[SiH3] + O >> N[Si](N)(N)O + [SiH3]N[SiH3]", "free_energy_at_25_C_kJ_per_mol": {"ωB97M-V": -39.8, "PBE0-D3(BJ)": -35.9, "r²SCAN-D4": -43.0, "LC-ωPBE-D3(BJ)": -33.3, "CCSD(T)": -39.8, "ωB97M-V in C-PCM": -43.4}, "energy_without_thermal_terms_by_ωB97M-V_kJ_per_mol": -16.6}, "other_saddles_or_held_points": {"about": "These are the structures' own B3LYP-D4 energies, with no thermal terms, above the reactants' complex. None is on the paths above.", "list": [{"between": ["intermediate 2", "an adduct"], "is_a_saddle": true, "energy_kJ_per_mol": 16.2, "changing_bonds_ang": ["N–H 1.34", "O–H 1.19"]}, {"between": ["intermediate 5", "intermediate 2"], "is_a_saddle": true, "energy_kJ_per_mol": 19.9, "changing_bonds_ang": ["N–H 1.27", "O–H 1.24", "O–H 1.76"]}, {"between": ["an adduct", "a side reaction's product"], "is_a_saddle": true, "energy_kJ_per_mol": 43.0, "changing_bonds_ang": ["Si–O 2.55", "N–Si 2.93"]}, {"between": ["the products' complex", "an adduct"], "is_a_saddle": true, "energy_kJ_per_mol": 52.6, "changing_bonds_ang": ["Si–N 2.84"]}, {"between": ["the products' complex", "intermediate 2"], "is_a_saddle": true, "energy_kJ_per_mol": 61.8, "changing_bonds_ang": ["Si–N 1.99", "N–H 1.25", "N–H 1.38", "O–H 1.50", "O–H 1.04"]}, {"between": ["the products' complex", "a side reaction's product"], "is_a_saddle": true, "energy_kJ_per_mol": 63.0, "changing_bonds_ang": ["Si–N 2.40", "N–Si 2.89"]}]}, "starts_in_the_search": 10191, "series": ["Si–N(SiH₃)₂, with NH₂ or OH on the centre, in which what changes is the number of OH groups on the centre", "Si–N(SiH₃)₂, with NH₂ or F on the centre, in which what changes is the number of F groups on the centre", "Si(NH₂)₃ bound to N, in which what changes is the group that leaves", "Si(NH₂)₃ bound to SiH₃ through a bridge, in which what changes is the bridge", "Si(NH₂)₃–N(SiH₃)₂ with each etchant"], "structures_ang": {"the separate cluster": ["N 1.807 -1.118 0.863", "Si 0.476 -0.040 0.820", "N 1.180 1.517 1.002", "N -0.638 -0.689 1.956", "N -0.447 0.081 -0.665", "Si -1.771 -1.019 -0.920", "Si 0.114 1.170 -1.901", "H 1.645 -2.122 0.871", "H 2.655 -0.896 0.346", "H 0.599 2.352 0.958", "H 1.931 1.647 1.678", "H -1.552 -0.261 2.090", "H -0.289 -1.055 2.839", "H -2.937 -0.713 -0.053", "H -2.219 -0.906 -2.331", "H -1.373 -2.428 -0.673", "H -0.627 0.890 -3.157", "H -0.118 2.595 -1.552", "H 1.563 0.993 -2.170"], "the reactants' complex": ["N 0.752 0.097 0.646", "Si -0.966 -0.008 0.511", "N -1.298 -1.133 -0.760", "N -1.676 1.478 -0.006", "N -1.554 -0.479 2.081", "Si -1.030 -1.967 2.825", "Si -2.695 0.528 2.928", "O -0.057 -0.221 -3.161", "N 2.724 1.963 -1.566", "O 2.540 -1.133 -2.651", "O 2.119 -2.263 -0.092", "O 0.044 2.405 -2.200", "H 1.228 0.598 -0.105", "H 1.117 0.428 1.539", "H -0.903 -2.067 -0.643", "H -2.278 -1.234 -1.028", "H -1.608 2.295 0.600", "H -2.601 1.454 -0.437", "H -0.099 -1.720 3.957", "H -2.192 -2.726 3.351", "H -0.333 -2.787 1.807", "H -2.175 1.904 3.128", "H -3.995 0.624 2.218", "H -2.924 -0.091 4.259", "H -0.020 0.744 -2.966", "H -0.507 -0.587 -2.356", "H 3.282 2.570 -2.171", "H 2.919 0.999 -1.855", "H 3.099 2.077 -0.621", "H 2.445 -1.556 -1.769", "H 1.633 -0.810 -2.863", "H 2.916 -2.337 0.453", "H 1.631 -1.477 0.272", "H 0.986 2.290 -1.885", "H -0.526 2.142 -1.440"], "saddle 1": ["N -1.436 0.113 -0.554", "Si -0.118 -0.275 0.540", "N 1.432 0.567 0.518", "N -0.771 0.795 1.858", "N -0.192 -1.858 1.353", "Si -0.590 -3.300 0.479", "Si 0.038 -1.934 3.065", "O 1.747 2.602 -1.349", "N 0.740 -0.003 -3.221", "O -1.258 3.363 0.882", "O -0.980 2.531 -1.912", "O 0.580 -1.263 -1.061", "H -1.666 -0.570 -1.273", "H -2.297 0.417 -0.102", "H 1.675 1.062 1.375", "H 2.245 0.033 0.217", "H -0.165 0.973 2.659", "H -1.683 0.526 2.229", "H 0.568 -3.976 -0.164", "H -1.151 -4.279 1.453", "H -1.632 -3.072 -0.551", "H 1.111 -1.006 3.506", "H -1.181 -1.621 3.860", "H 0.458 -3.312 3.438", "H 1.983 3.390 -0.838", "H 1.615 1.881 -0.662", "H 0.484 -0.586 -4.022", "H 0.665 -0.663 -2.092", "H 1.687 0.348 -3.382", "H -1.230 3.245 -0.088", "H -1.074 2.441 1.235", "H -0.010 2.661 -1.806", "H -1.142 1.652 -1.468", "H 1.439 -1.686 -0.920", "H 0.111 0.805 -3.202"], "intermediate 1": ["N -1.358 0.199 -0.707", "Si -0.048 -0.397 0.327", "N -0.741 0.559 1.767", "N 1.503 0.434 0.537", "N -0.259 -2.035 1.047", "Si -0.565 -3.368 -0.011", "Si -0.193 -2.269 2.753", "O 1.244 3.143 -0.230", "N 1.003 0.402 -3.343", "O -1.033 3.211 1.350", "O -0.596 2.425 -2.208", "O 0.617 -1.182 -1.216", "H -1.619 -0.403 -1.486", "H -2.204 0.497 -0.226", "H -1.670 0.251 2.058", "H -0.169 0.569 2.613", "H 2.322 0.031 0.088", "H 1.754 0.712 1.485", "H 0.640 -3.960 -0.655", "H -1.161 -4.467 0.806", "H -1.556 -3.058 -1.071", "H 0.883 -1.456 3.379", "H -1.458 -1.950 3.472", "H 0.113 -3.696 3.044", "H 1.398 2.175 -0.039", "H 0.490 3.349 0.370", "H 0.657 -0.012 -4.213", "H 0.879 -0.280 -2.522", "H 1.992 0.644 -3.459", "H -0.935 2.201 1.509", "H -0.989 3.610 2.231", "H 0.085 2.833 -1.625", "H -0.929 1.666 -1.643", "H 1.456 -1.639 -1.069", "H 0.451 1.261 -3.110"], "saddle 2": ["N -1.325 0.198 -0.718", "Si -0.019 -0.398 0.312", "N -0.753 0.635 1.757", "N 1.508 0.451 0.543", "N -0.263 -1.976 1.126", "Si -0.683 -3.339 0.144", "Si -0.065 -2.193 2.827", "O 1.142 3.207 -0.152", "N 1.166 0.409 -3.272", "O -1.075 3.100 1.337", "O -0.515 2.410 -2.239", "O 0.638 -1.220 -1.175", "H -1.573 -0.401 -1.503", "H -2.180 0.502 -0.256", "H -1.669 0.285 2.049", "H -0.182 0.641 2.606", "H 2.333 0.070 0.085", "H 1.759 0.741 1.487", "H 0.470 -4.022 -0.502", "H -1.320 -4.357 1.029", "H -1.676 -3.001 -0.905", "H 1.011 -1.311 3.352", "H -1.292 -1.904 3.621", "H 0.319 -3.600 3.114", "H 1.374 2.254 -0.011", "H 0.319 3.291 0.414", "H 0.877 0.013 -4.171", "H 0.997 -0.290 -2.483", "H 2.160 0.656 -3.320", "H -1.835 3.201 0.745", "H -0.934 1.884 1.508", "H 0.110 2.851 -1.616", "H -0.873 1.663 -1.678", "H 1.452 -1.712 -1.003", "H 0.596 1.261 -3.052"], "intermediate 2": ["N 1.114 0.766 0.168", "Si -0.561 0.384 0.445", "N -1.233 -1.216 0.620", "N 0.056 0.117 2.452", "N -1.610 1.705 1.002", "Si -0.980 3.315 0.948", "Si -3.210 1.318 1.530", "O -0.893 0.478 -1.269", "N 3.117 -1.301 -3.011", "O 2.894 -1.471 -0.257", "O 0.674 -3.134 -0.366", "O -0.088 -1.721 -2.761", "H 1.693 1.147 0.912", "H 1.329 1.231 -0.711", "H -1.908 -1.511 -0.084", "H -1.491 -1.595 1.528", "H -0.728 -0.100 3.073", "H 0.488 0.963 2.833", "H -2.036 4.274 1.353", "H 0.177 3.483 1.870", "H -0.507 3.683 -0.412", "H -3.997 0.637 0.467", "H -3.197 0.410 2.710", "H -3.920 2.563 1.912", "H -1.831 0.575 -1.482", "H 3.454 -0.416 -3.399", "H 2.122 -1.376 -3.249", "H 0.738 -0.638 2.566", "H 3.604 -2.046 -3.513", "H 3.063 -1.407 -1.243", "H 2.277 -0.719 -0.077", "H 0.030 -2.506 0.049", "H 1.533 -2.653 -0.292", "H -0.368 -0.912 -2.270", "H 0.196 -2.327 -2.045"], "saddle 3": ["N 1.796 0.119 -0.685", "Si 0.174 0.790 -0.523", "N 0.250 0.827 -2.699", "N -0.105 2.493 -0.672", "N 0.127 0.769 1.339", "Si -1.458 0.435 1.965", "Si 1.186 1.739 2.300", "O -3.328 0.515 -1.838", "N 0.897 -2.178 1.542", "O 1.631 -2.488 -1.810", "O -0.764 -2.651 -0.484", "O -1.080 -0.260 -0.706", "H 2.373 0.488 -1.440", "H 2.367 0.109 0.158", "H 0.947 1.443 -3.126", "H -3.789 1.036 -1.165", "H -0.469 3.026 0.112", "H -0.296 2.961 -1.552", "H -2.555 1.190 1.311", "H -1.805 -1.007 1.979", "H -1.461 0.870 3.397", "H 0.684 3.125 2.530", "H 1.395 1.135 3.645", "H 2.514 1.854 1.645", "H -2.470 0.234 -1.397", "H -0.661 1.103 -3.072", "H 0.673 -2.605 2.446", "H 0.816 -1.143 1.613", "H 1.855 -2.429 1.279", "H 1.740 -1.588 -1.403", "H 0.747 -2.755 -1.472", "H 0.205 -2.500 0.781", "H -1.607 -3.105 -0.346", "H -0.959 -1.437 -0.604", "H 0.431 -0.117 -3.047"], "intermediate 3": ["N 1.771 0.105 -0.715", "Si 0.146 0.781 -0.530", "N 0.229 0.844 -2.751", "N -0.041 2.506 -0.666", "N 0.118 0.743 1.337", "Si -1.481 0.399 1.921", "Si 1.159 1.724 2.307", "O -3.322 0.629 -1.758", "N 0.940 -2.129 1.561", "O 1.713 -2.511 -1.745", "O -0.817 -2.728 -0.491", "O -1.114 -0.227 -0.714", "H 2.330 0.488 -1.475", "H 2.352 0.125 0.121", "H 0.931 1.448 -3.187", "H -3.710 1.217 -1.093", "H -0.450 3.024 0.107", "H -0.250 2.965 -1.548", "H -2.571 1.182 1.289", "H -1.834 -1.042 1.916", "H -1.497 0.801 3.365", "H 0.647 3.107 2.528", "H 1.359 1.125 3.655", "H 2.493 1.842 1.665", "H -2.449 0.312 -1.342", "H -0.682 1.135 -3.111", "H 0.758 -2.526 2.488", "H 0.793 -1.093 1.579", "H 1.904 -2.338 1.285", "H 1.747 -1.591 -1.358", "H 0.834 -2.827 -1.461", "H 0.271 -2.528 0.852", "H -1.673 -3.152 -0.335", "H -0.995 -1.707 -0.596", "H 0.389 -0.103 -3.101"], "saddle 4": ["N 1.789 0.055 -0.799", "Si 0.168 0.730 -0.624", "N 0.165 0.893 -2.683", "N -0.005 2.459 -0.558", "N 0.199 0.560 1.341", "Si -1.488 0.380 1.851", "Si 1.205 1.619 2.316", "O -3.313 0.536 -1.810", "N 1.030 -1.901 1.674", "O 1.594 -2.634 -1.659", "O -0.939 -2.814 -0.490", "O -1.110 -0.261 -0.702", "H 2.348 0.423 -1.568", "H 2.387 0.045 0.025", "H 0.862 1.522 -3.093", "H -3.703 1.167 -1.189", "H -0.395 2.922 0.258", "H -0.212 3.003 -1.391", "H -2.434 1.294 1.179", "H -1.941 -1.025 1.835", "H -1.502 0.791 3.292", "H 0.556 2.935 2.534", "H 1.451 0.996 3.642", "H 2.511 1.822 1.645", "H -2.446 0.241 -1.368", "H -0.752 1.213 -3.005", "H 0.920 -2.210 2.643", "H 0.641 -0.635 1.509", "H 2.008 -2.037 1.409", "H 1.697 -1.692 -1.356", "H 0.700 -2.864 -1.325", "H 0.452 -2.501 1.076", "H -1.709 -3.207 -0.926", "H -1.045 -1.799 -0.582", "H 0.311 -0.028 -3.103"], "intermediate 4": ["N 1.778 0.046 -0.809", "Si 0.173 0.749 -0.685", "N 0.150 0.888 -2.685", "N 0.018 2.472 -0.567", "N 0.221 0.593 1.376", "Si -1.495 0.373 1.843", "Si 1.197 1.719 2.338", "O -3.334 0.499 -1.796", "N 1.163 -2.071 1.776", "O 1.528 -2.644 -1.684", "O -1.029 -2.810 -0.557", "O -1.112 -0.227 -0.657", "H 2.378 0.426 -1.542", "H 2.341 -0.032 0.035", "H 0.856 1.505 -3.099", "H -3.705 1.190 -1.228", "H -0.387 2.924 0.248", "H -0.176 3.032 -1.393", "H -2.399 1.326 1.172", "H -1.926 -1.034 1.795", "H -1.526 0.759 3.290", "H 0.453 2.990 2.480", "H 1.443 1.141 3.681", "H 2.491 1.946 1.658", "H -2.467 0.235 -1.345", "H -0.763 1.221 -3.009", "H 1.024 -2.427 2.724", "H 0.635 -0.383 1.515", "H 2.139 -2.251 1.532", "H 1.653 -1.705 -1.386", "H 0.629 -2.854 -1.345", "H 0.591 -2.644 1.152", "H -1.742 -3.122 -1.131", "H -1.078 -1.793 -0.593", "H 0.282 -0.037 -3.104"], "saddle 5": ["N 1.763 0.026 -0.793", "Si 0.162 0.730 -0.833", "N 0.249 0.882 -2.777", "N -0.002 2.437 -0.637", "N 0.169 0.610 1.508", "Si -1.533 0.464 1.958", "Si 1.195 1.748 2.366", "O -3.433 0.523 -1.598", "N 1.143 -2.112 1.745", "O 1.562 -2.620 -1.818", "O -0.956 -2.839 -0.593", "O -1.084 -0.261 -0.758", "H 2.455 0.492 -1.381", "H 2.195 -0.148 0.110", "H 0.995 1.489 -3.138", "H -3.792 1.084 -0.895", "H -0.413 2.848 0.196", "H -0.222 3.016 -1.445", "H -2.385 1.399 1.196", "H -1.990 -0.935 1.852", "H -1.658 0.862 3.392", "H 0.500 3.056 2.421", "H 1.461 1.294 3.755", "H 2.489 1.886 1.659", "H -2.524 0.241 -1.259", "H -0.632 1.238 -3.161", "H 1.004 -2.513 2.674", "H 0.577 -0.362 1.593", "H 2.113 -2.304 1.484", "H 1.684 -1.691 -1.490", "H 0.680 -2.854 -1.454", "H 0.552 -2.639 1.098", "H -1.689 -3.181 -1.125", "H -1.027 -1.825 -0.653", "H 0.393 -0.042 -3.196"], "the products' complex": ["N -0.126 1.279 -2.064", "Si 0.610 0.791 -0.323", "N 1.421 0.492 1.532", "N -0.660 1.663 0.461", "N -0.969 -1.968 1.479", "Si -0.229 -3.255 2.346", "Si -2.512 -1.237 1.685", "O 2.000 1.635 -0.785", "N -0.201 4.212 -2.351", "O 2.599 -2.296 0.096", "O -0.977 -2.005 -2.290", "O 0.579 -0.798 -0.591", "H 0.459 0.898 -2.812", "H -1.061 0.888 -2.207", "H 1.660 1.341 2.054", "H 0.769 -0.043 2.114", "H -1.494 1.964 -0.034", "H -0.829 1.621 1.460", "H 1.007 -2.827 3.057", "H 0.156 -4.384 1.456", "H -1.194 -3.756 3.359", "H -3.431 -2.211 2.331", "H -2.498 -0.022 2.548", "H -3.070 -0.837 0.368", "H -0.398 -1.563 0.703", "H 1.828 -1.706 -0.193", "H -1.013 4.611 -2.828", "H 0.625 4.568 -2.838", "H 2.270 -0.078 1.473", "H 3.262 -2.199 -0.602", "H -0.183 2.315 -2.210", "H -0.590 -1.874 -3.167", "H -0.183 4.621 -1.414", "H -0.360 -1.513 -1.655", "H 2.732 1.674 -0.156"], "intermediate 5": ["N -0.291 1.145 2.069", "Si 0.340 0.376 0.273", "N 0.989 -0.216 -1.500", "N 0.755 1.989 -0.161", "N 1.599 -0.548 1.123", "Si 1.226 -2.160 1.620", "Si 3.121 0.224 1.392", "O -2.748 -1.150 1.968", "N -0.918 0.922 -3.431", "O -3.022 1.073 -0.979", "O -1.628 -2.275 -1.642", "O -1.068 -0.386 0.095", "H 0.421 1.675 2.580", "H -1.101 1.761 1.959", "H 1.954 0.055 -1.708", "H -2.248 -1.737 2.552", "H 0.600 2.802 0.427", "H 1.127 2.250 -1.069", "H 2.414 -2.760 2.277", "H 0.097 -2.200 2.588", "H 0.847 -3.023 0.470", "H 2.988 1.447 2.229", "H 4.031 -0.716 2.095", "H 3.774 0.632 0.119", "H -2.080 -0.859 1.272", "H 0.379 0.162 -2.262", "H -1.708 1.090 -2.799", "H -0.668 1.823 -3.844", "H -2.971 1.950 -0.574", "H -0.591 0.386 2.685", "H -2.276 0.553 -0.557", "H -1.265 0.338 -4.194", "H -1.640 -1.843 -2.508", "H -1.391 -1.542 -0.994", "H 0.952 -1.235 -1.571"]}, "run_times": ["search by a learned potential (OrbMol-v2) plus a model of solvation (35 atoms): 1,021 s on 32 vCPUs (AMD EPYC).", "convergence of saddles, with the descents to their ends, by B3LYP-D4 in C-PCM water, in PySCF, 16 runs (35 atoms): 404 to 1,474 s each on 16 vCPUs (AMD EPYC).", "relaxation of the lowest candidates by B3LYP-D4 in C-PCM water, in PySCF, 7 runs (35 atoms): 477 to 729 s each on 16 vCPUs (AMD EPYC, Intel Xeon).", "vibrations by B3LYP-D4 in C-PCM water, in PySCF, 12 runs (35 atoms): 878 to 1,392 s each on 32 vCPUs (AMD EPYC, Intel Xeon).", "search by a learned potential (OrbMol-v2) plus a model of solvation, 3 runs (12 to 19 atoms): 99 to 433 s each on 16 vCPUs (AMD EPYC).", "relaxation of the lowest candidates by B3LYP-D4 in C-PCM water, in PySCF (19 atoms): 196 s on 8 vCPUs (AMD EPYC).", "vibrations by B3LYP-D4 in C-PCM water, in PySCF (19 atoms): 234 s on 16 vCPUs (AMD EPYC).", "relaxation of the lowest candidates by B3LYP-D4 in C-PCM water, in PySCF, 4 runs (3 to 16 atoms): 17 to 155 s each on 4 vCPUs (AMD EPYC).", "vibrations by B3LYP-D4 in C-PCM water, in PySCF, 4 runs (3 to 16 atoms): 7 to 267 s each on 4 vCPUs (AMD EPYC).", "search by a learned potential (OrbMol-v2) plus a model of solvation, 2 runs (3 to 10 atoms): 10 to 133 s each on 4 vCPUs (AMD EPYC).", "def2-TZVPD single points in PySCF, in four functionals in SMD water, and in ωB97M-V also in C-PCM and a vacuum, 12 runs (35 atoms): 748 to 1,023 s each on 8 vCPUs (AMD EPYC, Intel Xeon).", "def2-TZVPD single points in PySCF, in four functionals in SMD water, and in ωB97M-V also in C-PCM and a vacuum, 5 runs (3 to 19 atoms): 18 to 182 s each on 4 vCPUs (AMD EPYC)."]}